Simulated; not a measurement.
{"formula": "La2Ni2Ag", "space_group": "Cmmm", "property": "relaxed structure and formation energy", "method": {"name": "r²SCAN", "program": "dft", "known_error": "On alloys and other crystals with few anions or none in our tests, it missed measured formation enthalpies by 0.05 eV per atom and volumes by 1.5% on average. Its competing phases and elements may have used any of our builds. Put on one zero, their energies agreed within 0.13 meV per atom in nine of ten, but about one magnetic run in fifty ended in another state."}, "notes": ["A learned potential took the relaxation's first steps, and DFT finished it. No distortion of lower symmetry was looked for, except any that an order of spins or orbitals brings, so the crystal may be unstable against one.", "The hull is built from a list of measured and predicted phases of these elements, in the same method. Most of those were relaxed by a learned potential and then loosely by DFT, which in a few left the potential's cell as it was.", "In our tests the cohesive energies of 22 transition metals missed by 0.4 eV per atom on average, and a compound carries its elements' errors in proportion.", "The states at the Fermi level are averaged over about 0.1 eV.", "The formation energy is relative to double hcp La, ferromagnetic fcc Ni and fcc Ag.", "Our list of phases has no other structure of this formula, so none was compared."], "structure": {"cell": {"a": 4.017, "b": 14.146, "c": 3.864}, "sites": [["La", "4i", 0, 0.1343, 0], ["Ni", "4j", 0, 0.3002, 0.5], ["Ag", "2c", 0.5, 0, 0.5]], "relaxed_in": "r²SCAN", "before_relaxation": {"source": "a calculated one from the Alexandria database", "space_group": "Cmmm", "cell": {"a": 4.06, "b": 14.295, "c": 3.849}, "sites": [["La", "4i", 0, 0.1354, 0], ["Ni", "4j", 0, 0.3015, 0.5], ["Ag", "2c", 0.5, 0, 0.5]]}}, "values": {"formation_energy_eV_per_atom": -0.296, "energy_above_hull_meV_per_atom": 0, "cohesive_energy_eV_per_atom": 4.3, "band_gap_eV": 0.0, "states_at_fermi_level_per_eV_per_atom": 0.8, "unenhanced_sommerfeld_coefficient_mJ_per_K2_per_mol_of_atoms": 1.88, "density_g_per_cm3": 7.61, "volume_Å3_per_atom": 21.96, "magnetic_order": "none", "dimensions_of_bonding": 3, "is_polar": false, "nearest_neighbours_Å": {"Ni–Ni": 2.46, "Ni–Ag": 2.83, "La–Ni": 2.94}, "neighbours": {"La": "6 Ni (4 at 2.94 and 2 at 3.04 Å), 4 Ag at 3.37 Å and 5 La (1 at 3.80, 2 at 3.84 and 2 at 3.86 Å)", "Ni": "2 Ni at 2.46 Å (109° apart), 1 Ag at 2.83 Å and 6 La (4 at 2.94 and 2 at 3.04 Å)", "Ag": "2 Ni at 2.83 Å (180° apart) and 8 La at 3.37 Å"}, "shortest_distances_of_other_pairs_Å": {"Ag–Ag": 3.86}, "lowest_mixture_of_other_formulas": [{"formula": "La4Ni2Ag3", "space_group": "P2/m", "share_of_atoms": 0.6, "formation_energy_eV_per_atom": -0.289, "structure_is_by_analogy": true}, {"formula": "La7Ni16", "space_group": "I-42m", "share_of_atoms": 0.341, "formation_energy_eV_per_atom": -0.278, "structure_is_from": "the Materials Project"}, {"formula": "LaNi", "space_group": "Cmcm", "share_of_atoms": 0.059, "formation_energy_eV_per_atom": -0.264, "structure_is_from": "the Materials Project"}], "energy_above_that_mixture_meV_per_atom": -12}, "notes_on_the_results": {"notes": ["The relaxed crystal is itself among the listed phases, one from Alexandria.", "No lower state came from starting with parallel or opposed spins."]}, "run_times": {"relaxation_and_ground_state": ["The learned potential PET-OMat, first guess at the structure, which DFT may not use (5 atoms): 9 s on 4 vCPUs (Intel Xeon).", "r²SCAN single point, 11 runs: from 9 s (5 atoms, 320 k-points, light settings) to 37 s (10 atoms, 160 k-points, spin-polarised, light settings) on 4 vCPUs (AMD EPYC), summing to 3.0 min.", "r²SCAN single point (10 atoms, 192 k-points, spin-polarised, light settings): 13 s on 16 vCPUs (AMD EPYC).", "r²SCAN relaxation (5 atoms, 336 k-points, 5 steps): 13 s on 4 vCPUs (AMD EPYC).", "r²SCAN single point with band energies (5 atoms, 400 k-points, bands at 330 k-points): 20 s on 4 vCPUs (AMD EPYC).", "Together these used 18 vCPU-minutes."]}}